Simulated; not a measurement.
{"formula": "Ba3Rh2HfO9", "space_group": "P-3m1", "property": "lattice thermal conductivity", "of": {"temperature_K": 600}, "method": {"name": "the phonons' Boltzmann equation with three-phonon, four-phonon and isotope scattering but none by electrons or spins, and wave-like tunnelling between branches, on forces from r²SCAN", "program": "The DFT code, phono3py 4.13 and FourPhonon 1.3, with our own scripts for the force constants", "known_error": "In our tests near 300 K, some in PBEsol, crystals that were too anharmonic for this method or had imaginary modes came out at 0.3 to 4 times the measured value."}, "notes": ["The crystal is taken as perfectly ordered, and any mixing of its elements on one kind of site, as in a solid solution, would usually lower the conductivity, and greatly if their masses differ widely.", "An element's sites are numbered in the order in which the structure lists them.", "The supercells' electrons are smeared by 0.2 eV, which weakens any anomaly that comes from the Fermi surface.", "Wavevectors q are in the reciprocal axes of the conventional cell.", "The values leave out spin–orbit coupling.", "The remaining notes are on the crystal's structure and ground state.", "Without a U, r²SCAN can turn an insulating oxide or halide with moments into a metal.", "The magnetic orders were compared without spin–orbit coupling, which is strong on Rh, and can change which is lowest.", "r²SCAN can give a metal moments that are too large, or that the real one lacks, and can choose the wrong order."], "caution": "Some of these results are doubtful; see the notes after them.", "structure": {"cell": {"a": 5.732, "c": 7.038}, "sites": [["Ba", "1a", 0, 0, 0], ["Ba", "2d", "1/3", "2/3", 0.3226], ["Rh", "2d", "1/3", "2/3", 0.835], ["Hf", "1b", 0, 0, 0.5], ["O", "3e", 0.5, 0, 0], ["O", "6i", 0.17, 0.83, 0.6697]], "relaxed_in": "r²SCAN", "starting_structure": "a calculated one from the Alexandria database"}, "values": {"conductivity_W_per_m_K": null}, "ground_state": {"method": "r²SCAN", "program": "dft", "energy_above_hull_meV_per_atom": 39, "magnetic_order": "ferromagnetic"}, "notes_on_the_results": {"notes": ["The conductivity isn't settled, since at 600 K the calculated widths of its phonons are on average 9.7% of their frequencies, and we trust this perturbation theory only up to 8%. Without four-phonon scattering, whose calculated rates are unsure once they are so high, the mean width would be 5.3%. The fitted force constants give no imaginary phonon.", "The solution itself came to 2.19 W/(m K), as a mean over directions. That and the figures below may be far off, and count as no values. In our tests, crystals that were too anharmonic mostly came out at 0.4 to 0.9 times their measured conductivities, but CuI at 4 times. The force constants were fitted to the forces in 84 randomly displaced supercells, without the long-range forces of Born charges, which need a gap.", "By direction, the solution came to 2.23 W/(m K) in the plane of a and b, and 2.11 along c.", "The forces are those of the ferromagnetic state that was calculated, at 0 K. Heat that the spins carry is left out, and so is their scattering of phonons. That scattering would lower the lattice's part, above all where the spins are disordered. In r²SCAN the crystal has no gap, or one of under 0.1 eV. Heat that electrons carry, which is most of a good metal's, is left out, and so is their scattering of phonons. In our test, InAs, InSb and black phosphorus, whose calculated gaps are under 0.1 eV, came within 13% of their measured conductivities. Cu, TiC and θ-TaN came within 15% of the lattice's part in published calculations that have that scattering, but W was 4 times as high. Al was about 2 to 3.5 times as high as published even without it. TiN, HfN, TaC and NbC, which were checked for their high values, were 4 to 9 times as high as published lattice parts.", "The heat capacity is 2.95 MJ/(m³ K). In displacements as large as classical thermal motion's, the cubic forces are 24% of the harmonic ones. The strongest bonds set that figure, which says little of a loosely held atom. Over all the modes, most of which carry little heat, the phonons' widths are on average 9.7% of their frequencies, and would be 5.3% without four-phonon scattering. Four-phonon collisions make 17% of the scattering of those that carry the heat.", "Half of the heat is carried by phonons below 59 cm⁻¹, and nine tenths below 225, in a spectrum that reaches 775 and whose widest gap runs from 601 to 758. Half is carried by free paths of over 17 nm, in modes that hold 0.44% of the heat capacity. Half is carried by phonons that are faster than 3.1 km/s, and half by those that live longer than 5.4 ps. These medians follow whichever modes still carry the heat, so more scattering can raise them.", "By frequency, in steps of 50 cm⁻¹ from zero, the shares of the heat are 42, 36, 6, 5, 2, 2 and 4%, with 3% above 350. By branch, counted from the lowest at each wavevector, the first 6 carry 23, 25, 28, 1, 1 and 0%, and the other 39 together 21%.", "These are the 8 modes with the largest shares of the heat on this mesh of 567 wavevectors, each with its number of equivalent wavevectors, its frequency, speed and lifetime, and their joint share: branch 3 at q = (1/9, 0, 0), ×6, 45 cm⁻¹, 5.8 km/s, 11 ps, 8.6%; branch 3 at q = (0, 0, 1/7), ×2, 41 cm⁻¹, 5.9 km/s, 18 ps, 5.0%; branch 2 at q = (1/9, 0, 0), ×6, 26 cm⁻¹, 3.4 km/s, 16 ps, 4.4%; branch 3 at q = (1/9, 0, 1/7), ×6, 60 cm⁻¹, 5.5 km/s, 6.7 ps, 4.1%; branch 1 at q = (1/9, 0, 0), ×6, 25 cm⁻¹, 3.2 km/s, 16 ps, 3.8%; branch 3 at q = (0, 1/9, 1/7), ×6, 59 cm⁻¹, 5.2 km/s, 5.7 ps, 3.2%; branch 2 at q = (1/9, 0, 1/7), ×6, 34 cm⁻¹, 3.1 km/s, 14 ps, 2.8%; branch 2 at q = (0, 1/9, 1/7), ×6, 34 cm⁻¹, 3.2 km/s, 11 ps, 2.4%. The modes nearest Γ also stand for the longer waves that the mesh misses, so their shares, and those of the lowest frequencies, depend on the mesh. The four-phonon rates are sampled at random, so the lifetime and share of a mode that is scattered mostly that way can be far off.", "It would be 24% higher without four-phonon scattering, the same with one isotope of each element, and the same by relaxation times, which treat every collision as resisting the flow. Tunnelling between modes gives 24% of it, or 0.51 W/(m K), which is left out of the shares of the heat above. Our own correction for the longest sound waves, which phono3py's mesh samples poorly, gives 13% of the conductivity. In grains of 100 nm, whose walls scatter every phonon, it is 1.82 W/(m K), or 83% as much. That includes 0.52 W/(m K) of tunnelling, which was calculated again with the walls' scattering added to the modes' widths. Of the heat in those grains, tunnelling aside, half is carried below 64 cm⁻¹ and nine tenths below 291, and the lowest three branches carry 71%. With tunnelling, the conductivity within such a grain is 1.89 W/(m K) along a, 1.89 along b and 1.69 along c. Tunnelling isn't calculated again for the mean values without four-phonon scattering and with one isotope of each element, but is held at 0.51 W/(m K).", "By the fitted force constants, the lowest optical mode at Γ is 99 cm⁻¹, moving the atoms mostly perpendicular to c, with 100% of its kinetic energy on O (90% on O1); and the lowest mode of the waves that double the cell, at A, is 65 cm⁻¹, moving the atoms mostly perpendicular to c, with 53% of its kinetic energy on Ba (53% on Ba2) and 28% on Hf. A mode can be low because its atoms are heavy, so these shares needn't show which atom is held most loosely.", "At 600 K its phonons are strongly damped. Heat then also shifts their frequencies, which is left out, and can change the value by a third or more.", "A separate calculation of its harmonic spectrum, by frozen waves, found no imaginary mode at its own wavevectors.", "The remaining notes are on the crystal's structure and ground state.", "The Rh ions lie on a symmetry axis and, by a rough count from the net moment, may have their d level partly filled. Uniform strains that split it led to no clearly lower state, but no run started from a Jahn–Teller distortion that alternates from ion to ion. So r²SCAN could have missed a gap that needs such a distortion, or an order of the orbitals or charges.", "The ground state's Fermi level lies about 0.3 eV below a gap of about 0.4 eV, with 2 holes between them for every 15 atoms."]}, "run_times": {"this_property": ["Drawing of randomly displaced supercells: 1 s on 4 vCPUs (AMD EPYC).", "r²SCAN single point, 88 runs (spin-polarised): from 40 s (45 atoms, 3×3×3 k-mesh) to 5.2 min (75 atoms, 30 k-points) on 16 vCPUs, summing to 3.0 h.", "phono3py and FourPhonon, phonon Boltzmann transport with three-phonon scattering and randomly sampled four-phonon processes, after a fit of force constants to given forces (15 atoms, 567 three-phonon q-points): 5.2 min on 16 vCPUs (AMD EPYC).", "Together these used 49 vCPU-hours."]}}